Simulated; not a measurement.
{"formula": "CaMg2Cu2Ge2", "space_group": "R-3m", "property": "relaxed structure and formation energy", "method": {"name": "r²SCAN", "program": "dft", "known_error": "On alloys and other crystals with few anions or none in our tests, it missed measured formation enthalpies by 0.05 eV per atom and volumes by 1.5% on average. Its competing phases and elements may have used any of our builds. Put on one zero, their energies agreed within 0.13 meV per atom in nine of ten, but about one magnetic run in fifty ended in another state."}, "notes": ["A learned potential took the relaxation's first steps, and DFT finished it. No distortion of lower symmetry was looked for, except any that an order of spins or orbitals brings, so the crystal may be unstable against one.", "The hull is built from a list of measured and predicted phases of these elements, in the same method. Most of those were relaxed by a learned potential and then loosely by DFT, which in a few left the potential's cell as it was.", "In our tests the cohesive energies of 22 transition metals missed by 0.4 eV per atom on average, and a compound carries its elements' errors in proportion.", "The states at the Fermi level are averaged over about 0.1 eV.", "The formation energy is relative to fcc Ca, hcp Mg, fcc Cu and diamond Ge.", "Our list of phases has no other structure of this formula, so none was compared."], "values": {"formation_energy_eV_per_atom": -0.373, "energy_above_hull_meV_per_atom": 28, "cohesive_energy_eV_per_atom": 3.38, "band_gap_eV": 0.0, "states_at_fermi_level_per_eV_per_atom": 0.21, "unenhanced_sommerfeld_coefficient_mJ_per_K2_per_mol_of_atoms": 0.48, "density_g_per_cm3": 4.62, "volume_Å3_per_atom": 18.53, "magnetic_order": "none", "dimensions_of_bonding": 3, "is_polar": false, "nearest_neighbours_Å": {"Cu–Ge": 2.46, "Mg–Cu": 2.71, "Ca–Ge": 3.19}, "neighbours": {"Ca": "6 Ge at 3.19 Å, 6 Cu at 3.28 Å and 2 Mg at 3.32 Å", "Mg": "3 Cu at 2.71 Å, 4 Ge (3 at 2.77 and 1 at 2.94 Å), 3 Mg at 2.96 Å and 1 Ca at 3.32 Å", "Cu": "3 Ge at 2.46 Å, 3 Mg at 2.71 Å and 3 Ca at 3.28 Å", "Ge": "3 Cu at 2.46 Å, 4 Mg (3 at 2.77 and 1 at 2.94 Å) and 3 Ca at 3.19 Å"}, "shortest_distances_of_other_pairs_Å": {"Cu–Cu": 3.95}, "lowest_mixture_of_other_formulas": [{"formula": "Mg2Cu3Ge", "space_group": "P6_3/mmc", "share_of_atoms": 0.381, "formation_energy_eV_per_atom": -0.211, "structure_is_from": "the Materials Project"}, {"formula": "CaMgGe", "space_group": "Pnma", "share_of_atoms": 0.286, "formation_energy_eV_per_atom": -0.661, "structure_is_from": "the Materials Project"}, {"formula": "CaCu2Ge2", "space_group": "I4/mmm", "share_of_atoms": 0.238, "formation_energy_eV_per_atom": -0.414, "structure_is_from": "the Materials Project"}, {"formula": "Mg2Ge", "space_group": "Fm-3m", "share_of_atoms": 0.095, "formation_energy_eV_per_atom": -0.351, "structure_is_from": "the Materials Project"}], "energy_above_that_mixture_meV_per_atom": 28}, "structure": {"cell": {"a": 4.25, "c": 24.875}, "sites": [["Ca", "3a", 0, 0, 0], ["Mg", "6c", 0, 0, 0.1336], ["Cu", "6c", 0, 0, 0.4206], ["Ge", "6c", 0, 0, 0.2516]], "relaxed_in": "r²SCAN", "before_relaxation": {"source": "a calculated one from the Alexandria database", "space_group": "R-3m", "cell": {"a": 4.288, "c": 24.97}, "sites": [["Ca", "3a", 0, 0, 0], ["Mg", "6c", 0, 0, 0.1344], ["Cu", "6c", 0, 0, 0.4211], ["Ge", "6c", 0, 0, 0.2527]]}}, "notes_on_the_results": {"notes": ["No moments survive from a start with parallel spins.", "Its electrons could fill whole bands, but these overlap the next by at least 1.14 eV."]}, "run_times": {"relaxation_and_ground_state": ["The learned potential PET-MAD, first guess at the structure, which DFT may not use (7 atoms): 12 s on 4 vCPUs (AMD EPYC).", "r²SCAN single point, 4 runs (7 atoms): from 9 s (256 k-points, light settings) to 14 s (722 k-points) on 4 vCPUs (AMD EPYC), summing to 44 s.", "r²SCAN relaxation, 2 runs (7 atoms): 8 s (392 k-points, 6 steps) and 10 s (722 k-points, 4 steps) on 16 vCPUs (AMD EPYC).", "r²SCAN single point with band energies (7 atoms, 392 k-points, bands at 208 k-points): 26 s on 4 vCPUs (AMD EPYC).", "Together these used 10 vCPU-minutes."]}}